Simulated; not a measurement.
{"title": "The residual resistivity of Al2Y (C15) with a long-range order of 0.76", "composition, at.%": {"Y": 33.3, "Al": 66.7}, "the perfect crystal": "Al2Y (C15), Fd-3m (227)", "series": ["The residual resistivity of Al2Y (C15) as it loses its order", "The residual resistivity of aluminides with a long-range order of about 0.75"], "method": "The Kubo–Greenwood formula, summed by our own script on the levels and velocities of plane-wave PAW DFT in VASP 6.6.1, in r²SCAN, PBEsol and LDA, all on structures that PBEsol relaxed at 400 eV on 2×2×2 k-points. Each method has one self-consistent run on each cell, on 8 other inequivalent k-points, at 400 eV, with a Gaussian smearing of 0.1 eV and the PBE PAW datasets Al and Y_sv. The runs have no spin, and no moments were tried. A periodic cell conducts perfectly by itself, so each one's conductivity, as a mean over directions, was summed with an added scattering rate η of 0.1 to 0.5 eV (a Lorentzian's half width), and fitted to 1/(ρ + aη) + cη. The result is the cells' mean ρ, and the extrapolation is our own. The atoms are at rest, so it leaves out phonons, as well as grain boundaries, surfaces, spin–orbit coupling and localisation beyond the cell.", "structures found by": "Three supercells of different shapes each had 68 Y and 136 Al sites. In each, 11 random atoms of each element swapped places. The long-range order is 1 less the shares of each element's sites that hold the other, so that 0 is random. Each cell was shaken and relaxed on the learned potential PET-MAD, and PBEsol then relaxed its atoms and its cell. The disorder is frozen in, and wasn't annealed. We didn't calculate whether the crystal would hold so much, or would hold it in this form, so a real film may instead have other defects, clusters or a second phase.", "our tests": "We compared about 680 of our results with about 3 defects for each 100 sites, in PBEsol, with the dilute limit by another method and program, which they needn't match exactly. In hosts with ample carriers, about 530 defects with no spin gave a median of 0.99 times that limit, with four fifths between 0.78 and 1.22 times, and all between 0.3 and 2.5. Another 70 weak scatterers, whose limit is under 5 µΩ·cm, gave 0.8 to 2.3 times, and 34 that were run with spin 0.2 to 1.9. In semimetals and other hosts with few carriers, 46 gave 0.1 to 3.3 times. That leaves out the cases that we call unresolved and ten whose guests lay in another place, and no larger amount was compared. The functionals share these errors, so their spread is no bound on them.", "lab check": "This method narrowly passed its lab check on crystals. r²SCAN (or PBEsol, for three with moments) was off by a factor of 1.32 on average, where our limit for passing is 1.35, against the measured residual resistivities of 21 crystals with 2 to 26% of vacancies or solutes. It gave 0.6 to 1.3 times the measured value, but 3.5 times for one nitride whose perfect crystal is unstable. It put in the right order all ten pairs that differ only in amount, and whose measured values differ by over 20%. None had interstitials or exchanged atoms, and none was of NiAl, TiN, Ru, Mo, Rh or Ir.", "results": {"r²SCAN": {"the residual resistivity, in µΩ·cm": 147, "the same from each cell alone, µΩ·cm": [150, 153, 137], "the same from η of 0.2 to 0.6 eV, µΩ·cm": 148, "the same for the perfect crystal, which should give zero, µΩ·cm": 9.0, "states at the Fermi level, per eV and atom": 0.51, "the perfect crystal's states there": 0.59, "energy over the perfect crystal, eV per atom": 0.184}, "PBEsol": {"the residual resistivity, in µΩ·cm": 144, "the same from each cell alone, µΩ·cm": [146, 148, 137], "the same from η of 0.2 to 0.6 eV, µΩ·cm": 145, "the same for the perfect crystal, which should give zero, µΩ·cm": 10.8, "states at the Fermi level, per eV and atom": 0.57, "the perfect crystal's states there": 0.71, "energy over the perfect crystal, eV per atom": 0.164}, "LDA": {"the residual resistivity, in µΩ·cm": 144, "the same from each cell alone, µΩ·cm": [146, 148, 138], "the same from η of 0.2 to 0.6 eV, µΩ·cm": 145, "the same for the perfect crystal, which should give zero, µΩ·cm": 11.0, "states at the Fermi level, per eV and atom": 0.58, "the perfect crystal's states there": 0.73, "energy over the perfect crystal, eV per atom": 0.164}}, "the methods' range, as % of their mean": 2, "each element's rough share of the states at the Fermi level within the atoms' spheres, in r²SCAN, %": {"Y": 82, "Al": 18}, "the relaxed cells, in PBEsol": {"density, g/cm³": 3.86, "the perfect crystal's density, g/cm³": 3.98, "swelling over the perfect crystal with as many sites, % by volume (unsure by 0.5 points or more)": 3.1, "the largest principal strain of any cell against the perfect crystal, at equal volumes, % (unsure by up to 2 points)": 1.0, "rms move of the atoms from their sites, Å": 0.21, "shortest and typical distance from an atom of the first element to the nearest of the second, Å": {"Y–Y": [2.79, 3.34], "Y–Al": [2.79, 3.11], "Al–Al": [2.53, 2.71]}}, "the first cell": {"vectors, Å": [[3.881, -11.796, 7.78], [-11.895, -7.986, -3.947], [7.93, -7.975, -15.81]], "atoms, Å": [["Al", 2.9, -10.92, -12.44], ["Al", 2.83, -12.93, -10.69], ["Al", 4.85, -12.91, -12.67], ["Al", 4.87, -10.95, -10.7], ["Al", 3.91, -12.1, -16.36], ["Al", 6.44, -7.18, -12.74], ["Al", 6.82, -8.98, -10.81], ["Al", 2.85, -14.98, -9.01], ["Al", 2.85, -16.85, -7.02], ["Al", 4.83, -16.91, -8.97], ["Al", 4.84, -14.91, -7.02], ["Al", 4.0, -16.11, -11.92], ["Al", 6.87, -10.89, -8.83], ["Al", 6.82, -12.83, -6.97], ["Al", -3.08, -20.83, -12.85], ["Al", -3.04, -18.85, -10.88], ["Al", -1.03, -14.87, -12.82], ["Al", -1.07, -16.85, -10.86], ["Al", 0.97, -16.8, -12.78], ["Al", 0.83, -14.86, -10.85], ["Al", 2.83, -18.75, -4.96], ["Al", -1.02, -8.96, -10.74], ["Al", 0.91, -8.94, -12.71], ["Al", 4.8, -18.82, -3.0], ["Al", 6.82, -16.97, -3.03], ["Al", 8.71, -16.86, -5.02], ["Al", -2.86, -22.7, -6.98], ["Al", -1.03, -18.83, -8.95], ["Al", -0.97, -20.71, -6.96], ["Al", 0.97, -20.7, -8.95], ["Al", 0.97, -18.79, -6.99], ["Al", -1.03, -11.03, -8.67], ["Al", 0.87, -12.96, -8.83], ["Al", 1.06, -10.83, -6.86], ["Al", 2.92, -6.93, -8.84], ["Al", 2.95, -8.82, -6.88], ["Al", 4.92, -8.89, -8.83], ["Al", 4.92, -6.85, -6.95], ["Al", -1.02, -22.67, -5.0], ["Al", -4.99, -12.87, -10.87], ["Al", -2.95, -12.86, -12.78], ["Al", -2.97, -10.93, -10.79], ["Al", -2.34, -18.02, -5.93], ["Al", -1.57, -15.61, -4.99], ["Al", -0.89, -16.87, -2.82], ["Al", 0.91, -16.73, -4.95], ["Al", 0.81, -14.67, -3.09], ["Al", 2.35, -13.76, -6.55], ["Al", 3.05, -10.63, -4.91], ["Al", 2.88, -12.74, -3.03], ["Al", 4.65, -12.73, -5.2], ["Al", 4.95, -10.86, -3.04], ["Al", 4.02, -11.7, -7.88], ["Al", -5.03, -14.88, -8.97], ["Al", -5.04, -16.84, -7.05], ["Al", -3.08, -16.86, -8.95], ["Al", -3.08, -14.83, -7.07], ["Al", 2.92, -14.85, -1.12], ["Al", 2.87, -16.83, 0.81], ["Al", 4.82, -16.82, -1.09], ["Al", 4.95, -14.72, 0.74], ["Al", 5.53, -13.79, -2.12], ["Al", -4.94, -18.78, -5.02], ["Al", -4.9, -20.68, -3.1], ["Al", -2.93, -20.69, -4.98], ["Al", -2.94, -18.78, -3.01], ["Al", -1.0, -6.97, -5.01], ["Al", -1.02, -8.69, -3.01], ["Al", 1.04, -8.71, -4.99], ["Al", 1.0, -6.83, -3.07], ["Al", -8.84, -10.9, -9.03], ["Al", 3.0, -4.92, -3.04], ["Al", -6.95, -12.89, -8.96], ["Al", -6.94, -10.93, -7.0], ["Al", -1.03, -18.84, -1.05], ["Al", -4.91, -8.99, -6.91], ["Al", -2.95, -8.98, -8.82], ["Al", -2.96, -7.02, -6.9], ["Al", -4.11, -16.13, -4.35], ["Al", -1.0, -12.88, 0.92], ["Al", 1.18, -12.99, -0.85], ["Al", 0.89, -10.97, 0.93], ["Al", 0.56, -11.41, -4.2], ["Al", 2.94, -6.82, -1.13], ["Al", -6.94, -16.87, -5.08], ["Al", -6.95, -14.8, -3.0], ["Al", -5.03, -10.95, -5.01], ["Al", -5.09, -12.91, -3.06], ["Al", -3.23, -12.99, -5.06], ["Al", -3.26, -10.93, -3.04], ["Al", -0.95, -14.85, 2.79], ["Al", -4.86, -5.1, -3.07], ["Al", -2.94, -5.04, -4.98], ["Al", 0.91, -14.83, 4.78], ["Al", 2.87, -11.02, 2.81], ["Al", 2.89, -12.77, 4.76], ["Al", 5.0, -12.73, 2.7], ["Al", -6.94, -18.82, 0.75], ["Al", -4.97, -14.86, -1.05], ["Al", -4.96, -16.87, 0.84], ["Al", -2.96, -16.87, -1.05], ["Al", -2.97, -14.89, 0.85], ["Al", -4.92, -7.07, -1.06], ["Al", 2.97, -16.88, -14.84], ["Al", -3.01, -9.04, -1.04], ["Al", -3.08, -7.16, 1.05], ["Al", -2.29, -6.13, -1.94], ["Al", -0.88, -2.85, -1.23], ["Al", 0.98, -4.89, -1.12], ["Al", 1.03, -2.98, 0.77], ["Al", -0.19, -4.25, -3.79], ["Al", -4.98, -18.87, 2.68], ["Al", -8.87, -8.95, -3.15], ["Al", -6.94, -8.99, -5.04], ["Al", -6.81, -7.03, -3.05], ["Al", 2.99, -18.89, -12.83], ["Al", 2.92, -20.78, -10.9], ["Al", -2.98, -12.9, 2.88], ["Al", 4.91, -18.9, -10.95], ["Al", 6.73, -14.95, -12.9], ["Al", 6.76, -16.94, -10.97], ["Al", 0.75, -9.08, 2.89], ["Al", -8.94, -10.97, -1.19], ["Al", -1.06, -20.86, -14.85], ["Al", -6.99, -12.89, -1.08], ["Al", -3.63, -15.78, 3.56], ["Al", 6.82, -18.88, -9.04], ["Al", 6.84, -20.48, -6.87], ["Al", 8.76, -20.85, -9.08], ["Al", 8.8, -18.81, -7.12], ["Al", -0.93, -22.76, -12.89], ["Al", -6.93, -16.89, 2.75], ["Al", 0.97, -22.66, -10.85], ["Al", 3.0, -22.61, -8.89], ["Al", -0.85, -12.87, -14.76], ["Al", 1.2, -13.03, -16.84], ["Y", 2.19, -13.99, -13.71], ["Y", 0.08, -15.75, -15.86], ["Y", 5.56, -10.06, -13.96], ["Y", -3.07, -16.85, -16.95], ["Y", -3.05, -14.78, -15.02], ["Y", 1.93, -17.78, -9.97], ["Y", -0.01, -19.85, -11.85], ["Y", 5.65, -13.93, -9.86], ["Y", -2.07, -17.89, -13.77], ["Y", 7.7, -11.9, -11.81], ["Y", 1.93, -21.63, -5.91], ["Y", 0.15, -23.55, -7.93], ["Y", 5.68, -17.79, -5.94], ["Y", 3.9, -19.75, -8.05], ["Y", 6.74, -14.71, -4.78], ["Y", -2.02, -21.7, -9.85], ["Y", 7.72, -15.89, -7.98], ["Y", -2.05, -13.92, -9.86], ["Y", -4.07, -15.89, -11.84], ["Y", -0.58, -13.23, -6.21], ["Y", 2.0, -10.01, -9.64], ["Y", 0.02, -11.92, -11.71], ["Y", -6.03, -13.83, -13.79], ["Y", 3.8, -8.09, -11.68], ["Y", -3.96, -19.75, -7.8], ["Y", -0.14, -16.02, -7.84], ["Y", 5.87, -9.92, -5.97], ["Y", 1.93, -17.76, -2.07], ["Y", -0.13, -19.62, -4.07], ["Y", 3.66, -15.58, -4.14], ["Y", -1.89, -10.03, -5.71], ["Y", -4.01, -11.91, -7.88], ["Y", 1.87, -5.73, -5.89], ["Y", -0.01, -7.95, -7.85], ["Y", -5.92, -9.95, -9.91], ["Y", 7.71, -15.61, -0.3], ["Y", -2.27, -14.13, -2.42], ["Y", -0.89, -11.15, -1.5], ["Y", 2.0, -9.85, -2.1], ["Y", 2.89, -8.81, 0.96], ["Y", -5.94, -13.99, -5.97], ["Y", 3.95, -7.79, -4.04], ["Y", -2.05, -17.81, 1.86], ["Y", -4.01, -19.77, -0.15], ["Y", 2.16, -14.05, 2.0], ["Y", -0.07, -15.75, -0.1], ["Y", -5.79, -17.71, -2.21], ["Y", 4.07, -11.89, -0.17], ["Y", -6.02, -9.92, -2.1], ["Y", -7.94, -11.95, -4.1], ["Y", -3.9, -7.91, -3.94], ["Y", -1.38, -4.91, 0.74], ["Y", -9.97, -10.06, -6.24], ["Y", -5.78, -14.01, 2.09], ["Y", -7.79, -15.8, -0.04], ["Y", -2.12, -9.99, 1.91], ["Y", -3.96, -12.04, -0.13], ["Y", 8.86, -14.93, -10.96], ["Y", 1.88, -5.79, 1.84], ["Y", -0.16, -7.81, -0.2], ["Y", 0.97, -18.83, -14.84], ["Y", 5.86, -21.97, -10.12], ["Y", 9.88, -17.93, -10.04], ["Y", -0.11, -11.97, 3.89], ["Y", -0.9, -24.91, -10.82], ["Y", 2.39, -25.41, -10.34], ["Y", 3.95, -11.86, 7.55], ["Y", 1.38, -10.99, -14.82]]}, "run_times": ["relaxations with the learned potential PET-MAD, and not DFT, 4 runs (204 atoms): 41 to 100 s each on 4 vCPUs (AMD EPYC).", "PBEsol relaxation, in VASP, 5 runs (204 atoms): 1,090 to 6,277 s each on 32 vCPUs (AMD EPYC, Intel Xeon).", "r²SCAN single point with optical matrix elements, in VASP, 6 runs (204 atoms): 2,313 to 6,864 s each on 32 vCPUs (AMD EPYC, Intel Xeon).", "PBEsol single point with optical matrix elements, in VASP, 6 runs (204 atoms): 1,279 to 3,738 s each on 32 vCPUs (AMD EPYC, Intel Xeon).", "LDA single point with optical matrix elements, in VASP, 6 runs (204 atoms): 1,243 to 3,465 s each on 32 vCPUs (AMD EPYC, Intel Xeon)."]}